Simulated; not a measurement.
{"formula": "Sr2LuPaO6", "space_group": "P2_1/c", "property": "spin–orbit splittings at the band edges", "method": {"name": "r²SCAN with spin–orbit coupling", "program": "dft", "known_error": "In our tests on 11 semiconductors with no atom heavier than tellurium, r²SCAN's split-off energies were typically 5% under the measured ones (in Carrier and Wei, arXiv:cond-mat/0403409), while its gaps are usually too narrow, and its spin splittings have had only one test against measurement (Sakano et al., arXiv:1205.3005)."}, "notes": ["The bands, and so the gap, were made self-consistent with spin–orbit coupling, with no atom moved.", "The crystal has an inversion, which with time reversal keeps every level twofold, so no band's spins are split.", "r²SCAN puts lutetium's filled 4f level too high, so it may form the valence top here or mix into it, where a real crystal's doesn't.", "Coordinates of k are in the reciprocal axes of the conventional cell.", "The remaining notes are on the crystal's structure and ground state.", "Few compounds of Pa have been made, so a missing competing phase is likelier than usual.", "Where empty 5f levels set the gap, that in r²SCAN can be far narrower than a hybrid functional's, and we haven't tested it against measurement.", "With spin–orbit coupling a gap in r²SCAN is usually too narrow, so it needn't be nearer the real one than the gap without."], "caution": "Some of these results are doubtful; see the notes after them.", "structure": {"cell": {"a": 5.94, "b": 6.063, "c": 10.352, "beta": 125.18}, "sites": [["Sr", "4e", 0.261, 0.0433, 0.7495], ["Lu", "2a", 0, 0, 0], ["Pa", "2d", 0.5, 0, 0.5], ["O", "4e", 0.1542, 0.0358, 0.2523], ["O", "4e", 0.257, 0.7022, 0.0509], ["O", "4e", 0.3516, 0.208, 0.0536]], "relaxed_in": "r²SCAN", "starting_structure": "a guess, made by putting other elements into a known structure and scaling its cell"}, "values": {"r²SCAN_gap_without_the_coupling_eV": 3.65, "r²SCAN_gap_with_the_coupling_eV": 3.34, "valence_top_at": "zone-boundary point k = (0.5, 0.5, −0.5)", "conduction_bottom_at": "zone-boundary point k = (0.5, 0, −1)", "valence_spin_splitting_meV": 0, "valence_spin_splitting_coefficient_α_eV_Å": 0, "conduction_spin_splitting_meV": 0, "conduction_spin_splitting_coefficient_α_eV_Å": 0}, "ground_state": {"method": "r²SCAN", "program": "dft", "energy_above_hull_meV_per_atom": 0, "magnetic_order": "none"}, "notes_on_the_results": {"notes": ["Without the coupling, the valence edge at Γ has three levels within 279 meV. With it, the second pair of levels there lies 182 meV lower than the first, and the third 388 meV lower. The closest fit to one threefold level has a split-off energy of 234 meV. That doesn't count as a value, since without the coupling another level lies only 214 meV beyond them, and may be among those pairs.", "Without the coupling, the conduction edge isn't a threefold level that lies clear of the other bands, so it gets no split-off energy."]}, "run_times": {"this_property": ["r²SCAN+SOC single point with band energies (20 atoms, 36 k-points, with a search for the band edges over many further k-points): 25 s on 16 vCPUs (Intel Xeon)."]}}